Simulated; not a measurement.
{"formula": "Zr2VS4", "space_group": "C2/m", "property": "relaxed structure and formation energy", "method": {"name": "r²SCAN", "program": "dft", "known_error": "On magnetic metals in our tests, it missed measured formation enthalpies by 0.08 eV per atom and volumes by 2% on average. Its competing phases and elements may have used any of our builds. Put on one zero, their energies agreed within 0.13 meV per atom in nine of ten, but about one magnetic run in fifty ended in another state."}, "notes": ["A learned potential took the relaxation's first steps, and DFT finished it. No distortion of lower symmetry was looked for, except any that an order of spins or orbitals brings, so the crystal may be unstable against one.", "The hull is built from a list of measured and predicted phases of these elements, in the same method. Most of those were relaxed by a learned potential and then loosely by DFT, which in a few left the potential's cell as it was.", "In our tests the cohesive energies of 22 transition metals missed by 0.4 eV per atom on average, and a compound carries its elements' errors in proportion.", "The states at the Fermi level are averaged over about 0.1 eV.", "A label such as S1 counts that element's sites, in the structure's order.", "The formation energy is relative to ω-Zr (lower in r²SCAN than its usual form), bcc V and orthorhombic S₈.", "Our list of phases has no other structure of this formula, so none was compared.", "Without a U, r²SCAN can turn an insulating sulfide or selenide with moments into a metal, as r²SCAN did GaV₄S₈ in our tests, though most such metals had no gap in HSE06 either.", "r²SCAN can give a metal moments that are too large, or that the real one lacks, and can choose the wrong order."], "structure": {"cell": {"a": 13.625, "b": 3.533, "c": 6.251, "beta": 117.4}, "sites": [["Zr", "4i", 0.2578, 0, 0.2466], ["V", "2a", 0, 0, 0], ["S", "4i", 0.1166, 0, 0.7948], ["S", "4i", 0.3781, 0, 0.7179]], "relaxed_in": "r²SCAN", "before_relaxation": {"source": "a calculated one from the Alexandria database", "space_group": "C2/m", "cell": {"a": 13.574, "b": 3.509, "c": 6.217, "beta": 117.06}, "sites": [["Zr", "4i", 0.2564, 0, 0.2463], ["V", "2a", 0, 0, 0], ["S", "4i", 0.1145, 0, 0.7926], ["S", "4i", 0.3819, 0, 0.7201]]}}, "values": {"formation_energy_eV_per_atom": -1.683, "energy_above_hull_meV_per_atom": 27, "cohesive_energy_eV_per_atom": 5.66, "band_gap_eV": 0.0, "states_at_fermi_level_per_eV_per_atom": 0.35, "unenhanced_sommerfeld_coefficient_mJ_per_K2_per_mol_of_atoms": 0.83, "density_g_per_cm3": 4.5, "volume_Å3_per_atom": 19.08, "magnetic_order": "antiferromagnetic", "kind_of_order_is_decided_in_this_method": true, "net_moment_μB_per_formula_unit": 0.0, "dimensions_of_bonding": 3, "is_polar": false, "nearest_neighbours_Å": {"V–S": 2.46, "Zr–S": 2.55}, "neighbours": {"Zr": "6 S at 2.55 to 2.64 Å, 1 V at 3.12 Å and 4 Zr (2 at 3.47 and 2 at 3.53 Å) [ZrS₆ octahedron, angles 84 to 95°]", "V": "6 S (2 at 2.46 and 4 at 2.51 Å) and 2 Zr at 3.12 Å [VS₆ octahedron]", "S1": "1 V at 2.46 Å and 3 Zr (2 at 2.55 and 1 at 2.58 Å)", "S2": "2 V at 2.51 Å and 3 Zr (1 at 2.63 and 2 at 2.64 Å)"}, "shortest_distances_of_other_pairs_Å": {"V–V": 3.53}, "lowest_mixture_of_other_formulas": [{"formula": "Zr2S3", "space_group": "C2/m", "share_of_atoms": 0.714, "formation_energy_eV_per_atom": -1.866, "structure_is_by_analogy": true}, {"formula": "VS", "space_group": "P6_3/mmc", "share_of_atoms": 0.286, "formation_energy_eV_per_atom": -1.319, "structure_is_from": "the Materials Project"}], "energy_above_that_mixture_meV_per_atom": 27}, "notes_on_the_results": {"notes": ["Through its 6 S, Zr shares a face with 1 V, edges with 6 Zr, and corners with 6 V. Through its 6 S, V shares faces with 2 Zr, edges with 2 V, and corners with 12 Zr.", "The relaxed crystal is itself among the listed phases, one built by analogy."]}, "run_times": {"relaxation_and_ground_state": ["The learned potential PET-OMat, first guess at the structure, which DFT may not use (7 atoms): 10 s on 4 vCPUs (AMD EPYC).", "r²SCAN single point, 2 runs (7 atoms): 8 s (64 k-points, spin-polarised) and 12 s (384 k-points, light settings) on 4 vCPUs (AMD EPYC).", "r²SCAN single point, 20 runs (spin-polarised): from 8 s (7 atoms, 400 k-points, light settings) to 2.1 min (28 atoms, 192 k-points) on 16 vCPUs (AMD EPYC), summing to 8.8 min.", "r²SCAN relaxation, 3 runs (spin-polarised): from 13 s (7 atoms, 288 k-points, 6 steps) to 46 s (28 atoms, 90 k-points, 6 steps) on 16 vCPUs (AMD EPYC), summing to 86 s.", "r²SCAN single point with band energies (28 atoms, 192 k-points, bands at 244 k-points, spin-polarised): 2.9 min on 16 vCPUs (AMD EPYC).", "Together these used 3.5 vCPU-hours."]}}